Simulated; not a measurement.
{"formula": "Ca2YNpN4", "space_group": "P2/m", "property": "magnetic ordering temperature, exchange couplings and magnons", "method": {"name": "r²SCAN fit to collinear orders' energies, with a classical Monte Carlo", "program": "The DFT code and UppASD 6.0.2", "known_error": "Our tests had too few crystals with such spins to give its error."}, "notes": ["These values belong to the calculated collinear order, which may well not be the real one, and another order would have others.", "The couplings are from the energies of collinear orders, with the relaxed crystal held. 20 runs were made, in cells of up to 32 atoms. The k-meshes have 45 to 80 points.", "The Curie–Weiss temperature is much rougher than an ordering temperature, and can have the wrong sign where couplings compete.", "With the same couplings, quantum spins S would have mean-field and Curie–Weiss temperatures (S + 1)/S times as large as these classical ones.", "The remaining notes are on the crystal's structure and ground state.", "A partly filled 5f shell has several states in r²SCAN, and a calculation can end in one that is up to 0.1 eV per atom above the lowest, with another gap and another ranking of the magnetic orders.", "The ground state's moments on neptunium are the spins alone, without the orbital moments that spin–orbit coupling brings. The real moments on neptunium, and their order, may be quite different, or they may vanish.", "r²SCAN puts the filled 5f levels of neptunium too high and the empty ones too low, so the real gap may be much wider than r²SCAN's.", "r²SCAN can choose the wrong magnetic order, or give one to a crystal that really has none."], "caution": "Some of these results are doubtful; see the notes after them.", "structure": {"cell": {"a": 5.943, "b": 3.513, "c": 5.984, "beta": 108.34}, "sites": [["Ca", "1a", 0, 0, 0], ["Ca", "1e", 0.5, 0.5, 0], ["Y", "1f", 0, 0.5, 0.5], ["Np", "1g", 0.5, 0, 0.5], ["N", "2m", 0.2661, 0, 0.7116], ["N", "2n", 0.2633, 0.5, 0.2736]], "relaxed_in": "r²SCAN", "starting_structure": "a calculated one from the Alexandria database"}, "values": {"curie_temperature_K": null}, "ground_state": {"method": "r²SCAN", "program": "dft", "energy_above_hull_meV_per_atom": 8, "magnetic_order": "ferromagnetic", "kind_of_order_is_decided_in_this_method": false}, "notes_on_the_results": {"notes": ["Because of the f moments of Np, none of the figures below is given as a value.", "They are fitted to E = −Σ J e·e over pairs of unit vectors, so a positive J favours parallel spins. There are 7 couplings, out to 7.0 Å, which take in those of longer bonds. The fit misses the energies by 0.02 meV per spin, where those energies span 33 meV per spin. The spins are Np 2.0 μB, by the orders' net moments. Spin–orbit coupling is left out, and the functional describes the f moments of Np badly, so what follows may be far from the truth.", "The chief couplings in meV, each with the first atom's number of such neighbours: Np–Np +14.6 (2 at 3.51 Å), +1.4 (2 at 5.94 Å), +0.46 (2 at 5.98 Å), −0.5 (4 at 6.90 Å), +0.06 (4 at 6.94 Å), −0.18 (2 at 6.98 Å), +1.2 (2 at 7.03 Å).", "All of one atom's couplings add up to: Np +33.1 meV.", "In the model this order is stable against every small turn, so no spiral, canting or other order lies lower.", "In a classical Monte Carlo (UppASD) it orders at 37 K, against 128 K in mean field. In two directions or three the order has next to no stiffness against a slow twist, since its couplings are weak there, or cancel. The Monte Carlo's figure then rests on what little holds the order together, and on the shape of the sample that was simulated, so it isn't given as a value. Whether and where the real crystal orders would also depend on quantum fluctuations and on the anisotropy, which is left out. The Curie–Weiss temperature is +128 K for these classical spins.", "Magnons, by UppASD's linear spin-wave theory without anisotropy: their band is 66 meV wide, and the stiffness D of ħω = Dq² is 24 meV Å², the geometric mean of three principal values that run from 2.7 to 230. That is an exchange stiffness A of 0.16 pJ/m.", "The remaining notes are on the crystal's structure and ground state.", "The magnetic order is undecided, since the lowest states are too close to rank with confidence.", "The gap depends on the order: in r²SCAN and on the same k-points, another state, with opposed spins and no net moment, has a gap that is 0.13 eV wider."]}, "run_times": {"this_property": ["r²SCAN single point, 14 runs (spin-polarised): from 13 s (16 atoms, 80 k-points) to 1.8 min (32 atoms, 45 k-points) on 16 vCPUs, summing to 9.3 min.", "r²SCAN single point, 6 runs (16 atoms, 72 k-points, spin-polarised): 28 to 37 s each on 4 vCPUs (AMD EPYC), summing to 3.2 min.", "UppASD, classical Heisenberg Monte Carlo temperature scan with the model's ground state and spin waves (1 spin and 9 couplings per cell, supercells of some thousands of spins): 25 s on 16 vCPUs (Intel Xeon).", "Together these used 2.8 vCPU-hours."]}}